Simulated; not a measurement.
{"title": "CF₄ breaking the Si–N back bond (to *NH) of (*N)₂(*NH)SiF, on β-Si₃N₄(0001) with 6.0 F and 6.0 NH per nm²", "sort": "cleavage of a back bond", "process": "chemical etching, by neutral molecules or atoms in a vacuum, with no ions, light or solvent", "equation": "(*N)₂(*NH)SiF + CF₄(g) → (*N)₂SiF₂ + *NH(CF₃)", "notation": "A star marks an atom that is bound to the rest of the solid, a dot a dangling bond, and (g) one molecule or atom in the gas.", "surface": "β-Si₃N₄(0001) with 6.0 F and 6.0 NH per nm².", "molecules": ["CF₄, carbon tetrafluoride"], "series": [{"series": "A molecule breaks one of a surface atom's bonds (the proton's relay: none; the surface: β-Si₃N₄(0001) with 6.0 F and 6.0 NH per nm²; the site: 1; the bond: to *NH (a back bond); the atom's end groups: F; the atom's bonds to the solid: 3)", "what_changes": "the etchant", "here": "CF₄"}, {"series": "A molecule breaks one of a surface atom's bonds (the etchant: CF₄; the proton's relay: none; the atom's end groups: F; the atom's bonds to the solid: 3; the kind of bond: one to the solid)", "what_changes": "the surface and its site", "here": "β-Si₃N₄(0001) with 6.0 F and 6.0 NH per nm²; site 1; (*N)₂(*NH)SiF; bond to *NH (a back bond)"}, {"series": "A molecule breaks one of a surface atom's bonds (the etchant: CF₄; the proton's relay: none; the surface: β-Si₃N₄(0001) with 6.0 F and 6.0 NH per nm²; the site: 1; the atom's end groups at first: F; the kind of bond: one to the solid; the earlier steps' gas: HF)", "what_changes": "the number of earlier steps on that atom", "here": "0, (*N)₂(*NH)SiF, bond to *NH (a back bond)"}], "method": {"slab": "The slab was cut from the bulk crystal, with five atomic planes. Its lowest layers are held at the bulk's places, and their cut bonds are capped with H. Its top was annealed with the learned potential PET-MAD-S 1.6, and r²SCAN+rVV10 then chose among several forms. For this record DFT relaxed all but the 60 held atoms of the slab's 141 (Si₄₅N₆₀H₂₇F₉), in a periodic cell of 13.16 by 13.16 Å at 120° (1.50 nm²) that is 25 Å high. The cell's sides and the held atoms' places were set beforehand, with our DFT code, another plane-wave PAW code.", "dft": "Plane-wave PAW DFT in VASP 6.6.1, with a cutoff of 500 eV, the Γ point alone, Gaussian smearing of 0.01 eV and a dipole correction. Each gas is one molecule in a box, at the same cutoff. The PAW datasets are VASP's C_GW_new, F_GW_new, H_GW, N_GW_new and Si, whose projectors are applied in real space on slabs. Structures were converged on r²SCAN+rVV10's own forces, to 0.03 eV/Å unless a doubt says otherwise, by our optimiser, in which a learned potential only chooses the next point. Each energy is then a single point from a fresh start, with its total moment held at a whole number. Where a closed shell on a slab had orbitals that polarise easily, or a narrow gap, a start with opposed moments was tried too, and a triplet if that won, if the gap was narrow or, in r²SCAN+rVV10, if one atom had filled and empty levels close together. A molecule with a small gap was tried at other total moments. Other methods began from r²SCAN+rVV10's moments, and on a slab kept an open shell's total. The lowest state is given, and that search can miss a lower one. The values in HSE06-D3(BJ), rev-vdW-DF2 and RPBE are such single points on r²SCAN+rVV10's structures, and not those methods' own minima or saddles. RPBE has no dispersion term, so can put a state that dispersion binds, as it does a large adsorbed molecule, far too high. Short launches in RPBE start each run, seed its spins, and print the charges of r²SCAN+rVV10's orbitals, which they then hold still. Their energies and forces, of which VASP can warn, aren't used. HSE06's exact exchange is on VASP's coarser grid (PRECFOCK = Fast), which by an estimate puts about 1% of such cases off by 0.02 to 0.05 eV, or over 10% of a small value.", "search": "Paths were searched with the potential PET-MAD (PET-MAD-S 1.6, learned from r²SCAN without spin), with D3(BJ) added. From 1 choice of reacting atoms it relaxed 112 poses with the bonds half made, tried to climb from 17 of them to saddles, and drove the bonds from 10 other starts, and found 11 paths, repeats included. 3 of the lowest paths were then tried in DFT. The record gives one that runs downhill from the gas if there is one, and otherwise the lowest, preferring those without side reactions. Each saddle has a negative curvature in DFT, and was followed down on both sides. A lower path, or another reaction altogether, may exist. Any barrier between the gas and the path's start wasn't searched for in DFT. Beside those counts, a second search from 39 new starts, with another learned potential, offered DFT one further path. The lowest product was also sought by a second search, from new starts.", "clusters": "A value “on a cluster” is the slab's in HSE06-D3(BJ), plus the named method's less HSE06-D3(BJ)'s on CH8F5N3Si2, which is cut from each structure around the reacting atoms, with H on its 7 cut bonds. A gas is its own cluster. Those runs are PySCF's, all-electron and scalar-relativistic (X2C), with density fitting and no counterpoise correction. The functionals are in x2c-TZVPPall with added diffuse functions, and the VV10 and rVV10 terms are evaluated on densities that were converged without them. CCSD(T) is on restricted Hartree–Fock orbitals in x2c-TZVPPall, with a frozen core, and without the empty natural orbitals that MP2 and HSE06 hardly fill. MP2 adds those orbitals and the step to x2c-QZVPPall with diffuse functions, without extrapolating. Whatever the cluster leaves out, such as most of a molecule's binding by dispersion, stays the hybrid's. As a test of the cut, the change from r²SCAN+rVV10 to HSE06-D3(BJ) in the barrier differs by 0.01 eV between cluster and slab, or 0% of that value. In six steps of deposition, ωB97M-V's values on a cluster lay a mean 0.07 eV (6%) from its values on the whole slab in our DFT code, mostly binding more, and 0.19 eV (25%) for one adsorption.", "zero_point_terms": "They are harmonic, from the vibrations of 12 atoms at and around the reacting bonds, with all the others held. DFT's are from central differences of 0.03 Å, which soften the turning of an X–H, so that a free H₂'s or HF's reads up to about 200i cm⁻¹. "}, "known_errors": ["Where 17 saddles from the same search were set against experiments, mostly for small molecules on silicon and metals, r²SCAN+rVV10's energy from the gas was off by 0.38 eV on average (70% of their mean size), and too low in 16. Against seven measured activation energies of eliminations from silanes, halodisilanes and germanes in the gas, r²SCAN+rVV10 with zero-point terms was off by 0.18 eV on average (8%), and missed our mark on the changes between like reactions (0.28 eV off, or about 100% of their mean size). On those molecules ωB97M-V (7%) and CCSD(T) (5%) met our marks. The highest step of one atom's removal didn't predict the measured activation energies of eight whole etches of Si and SiO₂, and missed our mark. Three of those, all by halogens or their atoms, had a stage for which no path to a stable product was found, and the other five were off by 0.8 eV on average (about 80%). These checks, and any counts of repeated searches, are from calculations in our DFT code, another code. The quickest 26 of 28 steps that were searched afresh in both codes had the same sort of outcome, though in one a search found only a part of the path. Their r²SCAN+rVV10 barriers and other energies differed by a mean 0.018 eV (under 2%), and by at most 0.05 eV but for two reaction energies (0.13 and 0.28 eV), whose searches probably found different products. The other 2 weren't compared.", "In a random 44 steps with a whole barrier, a harder search from another seed moved that by a mean 0.04 eV (3%), and lowered no highest saddle by over 0.05 eV, but in two it found only a barrier 0.3 or 0.5 eV (5 or 48%) higher. Of eight with a partial or stray path, it lowered one by 1.05 eV (75% of those barriers' mean). Of 11 with no barrier, it gave a saddle in one. ", "Energies are electronic ones, extrapolated to no smearing, with no zero-point, thermal or entropy terms and no spin–orbit coupling. They hold for this slab and coverage, and the slab's size wasn't varied for this case."], "doubts": ["Some of these results are doubtful; see the notes after them."], "reacting_bonds": {"mechanism_searched": "The reacting Si atom gains F, and the N atom from which it parts gains CF₃.", "site_and_mechanism": "directly", "bonds_to_form": ["Si85–F143", "N99–C142"], "bonds_to_break": ["F143–C142", "Si85–N99"]}, "outcome": "Two saddles were found on the path.", "values": [{"quantity": "barrier", "definition": "The energy of saddle 1 less that of the adsorbed complex. It's the path's largest rise from a minimum to a later saddle. The path itself starts 0.05 eV above the latter, and no barrier between those two was calculated.", "eV": {"r²SCAN+rVV10": 4.45, "CCSD(T) on a cluster": 5.17, "HSE06-D3(BJ)": 4.96, "rev-vdW-DF2": 4.21, "RPBE": 4.8, "ωB97M-V on a cluster": 5.01}, "agreement": "The slab's 3 methods with dispersion span 0.75 eV, or 17% of r²SCAN+rVV10's value.", "zero_point_term_to_add_eV": {"r²SCAN+rVV10": -0.03}}, {"quantity": "saddle's energy from the gas", "definition": "The energy of saddle 1 less that of the reactants apart. It's negative where the saddle lies below the gas's level.", "eV": {"r²SCAN+rVV10": 4.17, "CCSD(T) on a cluster": 4.99, "HSE06-D3(BJ)": 4.79, "rev-vdW-DF2": 4.01, "RPBE": 4.99, "ωB97M-V on a cluster": 4.83}, "agreement": "The slab's 3 methods with dispersion agree on the sign, and span 0.78 eV, or 19% of r²SCAN+rVV10's value. RPBE, without dispersion, has the same sign as r²SCAN+rVV10.", "zero_point_term_to_add_eV": {"r²SCAN+rVV10": -0.01}}, {"quantity": "reverse barrier", "definition": "The energy of saddle 1 less that of intermediate 1. It's the largest such rise on the way back from the path's end.", "eV": {"r²SCAN+rVV10": 1.6, "CCSD(T) on a cluster": 2.14, "HSE06-D3(BJ)": 1.86, "rev-vdW-DF2": 1.38, "RPBE": 1.09, "ωB97M-V on a cluster": 2.02}, "agreement": "The slab's 3 methods with dispersion span 0.48 eV, or 30% of r²SCAN+rVV10's value.", "zero_point_term_to_add_eV": {"r²SCAN+rVV10": -0.07}}, {"quantity": "largest rise", "definition": "Each method's own largest rise from one state to a later one, between the reactants and the products, among the states that it calculated. In r²SCAN+rVV10 it's from the adsorbed complex to saddle 1.", "eV": {"r²SCAN+rVV10": 4.45, "CCSD(T) on a cluster": 5.17, "HSE06-D3(BJ)": 4.96, "rev-vdW-DF2": 4.21, "RPBE": 4.99, "ωB97M-V on a cluster": 5.01}, "agreement": "The slab's 3 methods with dispersion span 0.75 eV, or 17% of r²SCAN+rVV10's value.", "zero_point_term_to_add_eV": {"r²SCAN+rVV10": -0.03}}, {"quantity": "adsorption energy", "definition": "The energy of the adsorbed complex less that of the reactants apart. It's negative where the gas binds, before it reacts. Only places near the reacting sites were searched.", "eV": {"r²SCAN+rVV10": -0.28, "CCSD(T) on a cluster": -0.18, "HSE06-D3(BJ)": -0.17, "rev-vdW-DF2": -0.2, "RPBE": 0.19, "ωB97M-V on a cluster": -0.18}, "agreement": "The slab's 3 methods with dispersion agree on the sign, and span 0.11 eV, or 39% of r²SCAN+rVV10's value. RPBE, without dispersion, has the opposite sign to r²SCAN+rVV10.", "zero_point_term_to_add_eV": {"r²SCAN+rVV10": 0.01}}, {"quantity": "reaction energy", "definition": "The energy of the path's end less that of the reactants apart. It's negative where the step releases energy. The product is the minimum in which this path ends, and may not be the lowest.", "eV": {"r²SCAN+rVV10": 2.65, "CCSD(T) on a cluster": 2.88, "HSE06-D3(BJ)": 2.99, "rev-vdW-DF2": 2.74, "RPBE": 3.96, "ωB97M-V on a cluster": 2.81}, "agreement": "The slab's 3 methods with dispersion agree on the sign, and span 0.34 eV, or 13% of r²SCAN+rVV10's value. RPBE, without dispersion, has the same sign as r²SCAN+rVV10.", "zero_point_term_to_add_eV": {"r²SCAN+rVV10": 0.05}}, {"quantity": "reaction energy to the lowest product found", "definition": "The same equation's energy, to the lowest product of a separate search over sites and conformers, which a learned potential proposed and DFT relaxed. No path to that product was calculated. This case's series take this value. Its route or site: directly.", "eV": {"r²SCAN+rVV10": 2.31, "HSE06-D3(BJ)": 2.64, "rev-vdW-DF2": 2.45, "RPBE": 3.73}, "agreement": "The slab's 3 methods with dispersion agree on the sign, and span 0.33 eV, or 14% of r²SCAN+rVV10's value. RPBE, without dispersion, has the same sign as r²SCAN+rVV10."}], "rate_constants": {"about": "log₁₀ of rates in s⁻¹ over one saddle at one site, by harmonic transition-state theory. Each takes its method's energies, and r²SCAN+rVV10's quantum vibrations of the atoms that the zero-point terms cover, with those under 50 cm⁻¹ raised to that. The spread is that of the methods with dispersion. It isn't the whole error, since tunnelling, other paths, anharmonic motion and the other atoms' entropy are left out. None is given where a barrier is too low for the theory, or from a molecule that the method binds by under 3kT. They haven't been checked against measurements, and aren't rates of growth or etching.", "tables": [{"of": "From the gas over saddle 1. It's for a free site and an ideal gas at 1 Torr, and holds while adsorbed molecules mostly desorb again. None is given where they would mostly fill the site.", "rates": [{"celsius": 25, "log10_per_second": {"r²SCAN+rVV10": -69.6, "CCSD(T) on a cluster": -83.4, "HSE06-D3(BJ)": -80.1, "rev-vdW-DF2": -67.0, "RPBE": -83.4, "ωB97M-V on a cluster": -80.7}, "spread_in_decades": 16.4}, {"celsius": 250, "log10_per_second": {"r²SCAN+rVV10": -39.1, "CCSD(T) on a cluster": -46.9, "HSE06-D3(BJ)": -45.0, "rev-vdW-DF2": -37.5, "RPBE": -46.9, "ωB97M-V on a cluster": -45.4}, "spread_in_decades": 9.4}, {"celsius": 600, "log10_per_second": {"r²SCAN+rVV10": -22.6, "CCSD(T) on a cluster": -27.3, "HSE06-D3(BJ)": -26.2, "rev-vdW-DF2": -21.7, "RPBE": -27.3, "ωB97M-V on a cluster": -26.4}, "spread_in_decades": 5.6}]}, {"of": "From the adsorbed complex over saddle 1. The molecule can desorb instead, so this doesn't rank gases by how readily they react.", "rates": [{"celsius": 25, "log10_per_second": {"r²SCAN+rVV10": -63.6, "CCSD(T) on a cluster": -75.7, "HSE06-D3(BJ)": -72.2, "rev-vdW-DF2": -59.5, "RPBE": null, "ωB97M-V on a cluster": -73.1}, "spread_in_decades": 16.2}, {"celsius": 250, "log10_per_second": {"r²SCAN+rVV10": -31.5, "CCSD(T) on a cluster": -38.4, "HSE06-D3(BJ)": -36.4, "rev-vdW-DF2": -29.1, "RPBE": null, "ωB97M-V on a cluster": -36.9}, "spread_in_decades": 9.3}, {"celsius": 600, "log10_per_second": {"r²SCAN+rVV10": -14.4, "CCSD(T) on a cluster": null, "HSE06-D3(BJ)": null, "rev-vdW-DF2": null, "RPBE": null, "ωB97M-V on a cluster": null}}]}, {"of": "Backwards from intermediate 1 over saddle 1.", "rates": [{"celsius": 25, "log10_per_second": {"r²SCAN+rVV10": -12.8, "CCSD(T) on a cluster": -21.9, "HSE06-D3(BJ)": -17.2, "rev-vdW-DF2": -9.0, "RPBE": -4.1, "ωB97M-V on a cluster": -19.8}, "spread_in_decades": 12.9}, {"celsius": 250, "log10_per_second": {"r²SCAN+rVV10": -1.4, "CCSD(T) on a cluster": -6.6, "HSE06-D3(BJ)": -3.9, "rev-vdW-DF2": 0.8, "RPBE": 3.5, "ωB97M-V on a cluster": -5.4}, "spread_in_decades": 7.4}, {"celsius": 600, "log10_per_second": {"r²SCAN+rVV10": 4.7, "CCSD(T) on a cluster": 1.6, "HSE06-D3(BJ)": 3.2, "rev-vdW-DF2": 6.0, "RPBE": 7.7, "ωB97M-V on a cluster": 2.3}, "spread_in_decades": 4.4}]}]}, "states": {"about": "All of these are r²SCAN+rVV10's, unless a key names another method. An atom's number is its place in the cell, and a bonded neighbour is any atom within about 1.3 times the sum of the covalent radii, which at a saddle can be a mere contact. Energies count from the surface before the step, with any arriving gas far away. An imaginary wavenumber is from DFT's curvature along a direction that the optimiser's model gave, so its size is roughly a lower limit. Stiff vibrations are the harmonic ones above 1300 cm⁻¹, of the atoms around the reacting bonds alone. A slab's gap and edges are those of the whole thin slab at its k-points, surface states and underside included, so they aren't the material's own. Where a molecule has no bound empty level, its LUMO is a state of its box. The dipole is the whole cell's, and is positive where its positive end is on top. Bader's charges are from VASP's smooth valence density, in basins that critic2 found, and in tests lay up to 0.23 e from those of our DFT code (about 6% of Si's, and 10% of H's). ", "in_order": [{"state": "the surface before the step", "is": "a minimum", "lengths_Å": {"Si85–N99": 1.69}, "stiff_vibrations_per_cm": [3535], "bonded_neighbours_Å": {"Si85": "F133 1.60, N99 1.69, N94 1.71, N79 1.72", "N99": "H132 1.01, Si85 1.69, Si72 1.71"}, "bader_charges_e": {"Si85": 3.15, "N99": -2.01}, "gap_eV": {"r²SCAN+rVV10": 4.59, "HSE06-D3(BJ)": 4.98}, "band_edges_from_the_vacuum_eV": {"r²SCAN+rVV10": {"highest_filled": -6.26, "lowest_empty": -1.67}, "HSE06-D3(BJ)": {"highest_filled": -6.93, "lowest_empty": -1.95}}, "dipole_e_Å": -0.95, "angles_deg": {"Si85–N99–Si72": 128}}, {"state": "the arriving gas", "is": "a molecule of CF₄", "lengths_Å": {"F143–C142": 1.32}, "bonded_neighbours_Å": {"C142": "F145 1.32, F146 1.32, F143 1.32, F144 1.32", "F143": "C142 1.32"}, "bader_charges_e": {"C142": 2.64, "F143": -0.66}, "homo_lumo_gap_eV": {"r²SCAN+rVV10": 10.78, "HSE06-D3(BJ)": 11.86}}, {"state": "the adsorbed complex", "is": "a minimum off the path, the lowest that was found with the gas whole, which may lie at another site", "energy_eV": -0.28, "lengths_Å": {"F143–C142": 1.34, "F143–H127": 2.34, "F143–H130": 2.38}, "stiff_vibrations_per_cm": [3536], "bonded_neighbours_Å": {"H127": "N103 1.01", "H130": "N97 1.01", "C142": "F144 1.32, F145 1.32, F146 1.33, F143 1.34", "F143": "C142 1.34"}, "bader_charges_e": {"H127": 0.49, "H130": 0.5, "C142": 2.63, "F143": -0.67, "sum over the atoms from the gas": 0.0}, "gap_eV": {"r²SCAN+rVV10": 4.62, "HSE06-D3(BJ)": 5.01}, "dipole_e_Å": -0.88}, {"state": "the path's start", "is": "a minimum", "energy_eV": -0.24, "lengths_Å": {"Si85–F143": 3.81, "N99–C142": 3.94, "F143–C142": 1.32, "Si85–N99": 1.69}}, {"state": "saddle 1", "is": "a saddle", "energy_eV": 4.17, "lengths_Å": {"Si85–F143": 1.8, "N99–C142": 2.52, "F143–C142": 2.13, "Si85–N99": 1.81}, "angles_deg": {"C142–F143–Si85": 97, "N99–Si85–F143": 79, "F143–C142–N99": 58, "Si85–N99–C142": 84}, "imaginary_wavenumber_per_cm": 256, "stiff_vibrations_per_cm": [1354, 1416, 3551], "bonded_neighbours_Å": {"Si85": "F133 1.66, F143 1.80, N79 1.75, N94 1.80, N99 1.81", "N99": "H132 1.01, Si72 1.74, Si85 1.81", "C142": "F146 1.27, F144 1.29, F145 1.29", "F143": "Si85 1.80"}, "bader_charges_e": {"Si85": 3.18, "N99": -1.79, "C142": 2.38, "F143": -0.77, "sum over the atoms from the gas": -0.28}, "gap_eV": {"r²SCAN+rVV10": 0.41, "HSE06-D3(BJ)": 1.39}, "dipole_e_Å": -0.55}, {"state": "intermediate 1", "is": "a minimum", "energy_eV": 2.57, "lengths_Å": {"Si85–F143": 1.68, "N99–C142": 1.52, "F143–C142": 2.66, "Si85–N99": 1.96}, "stiff_vibrations_per_cm": [1423, 3437], "bonded_neighbours_Å": {"Si85": "F133 1.63, F143 1.68, N79 1.75, N94 1.82, N99 1.96", "C142": "F146 1.31, F145 1.34, F144 1.34, N99 1.52", "F143": "Si85 1.68"}, "bader_charges_e": {"Si85": 3.17, "N99": -1.51, "C142": 2.25, "F143": -0.86, "sum over the atoms from the gas": -0.57}, "gap_eV": {"r²SCAN+rVV10": 4.54, "HSE06-D3(BJ)": 4.97}, "dipole_e_Å": -1.14}, {"state": "saddle 2", "is": "a saddle", "energy_eV": 2.82, "lengths_Å": {"Si85–F143": 1.61, "N99–C142": 1.47, "F143–C142": 2.46, "Si85–N99": 2.53}, "angles_deg": {"C142–F143–Si85": 92, "N99–Si85–F143": 63, "F143–C142–N99": 67, "Si85–N99–C142": 93}, "stiff_vibrations_per_cm": [1538, 3499], "bonded_neighbours_Å": {"Si85": "F143 1.61, F133 1.62, N79 1.73, N94 1.74", "C142": "F146 1.31, F145 1.36, F144 1.36, N99 1.47", "F143": "Si85 1.61"}, "bader_charges_e": {"Si85": 3.16, "N99": -1.48, "C142": 2.23, "F143": -0.86, "sum over the atoms from the gas": -0.6}, "gap_eV": {"r²SCAN+rVV10": 4.58, "HSE06-D3(BJ)": 4.99}, "dipole_e_Å": -1.2}, {"state": "the path's end", "is": "a minimum", "energy_eV": 2.65, "lengths_Å": {"Si85–F143": 1.6, "N99–C142": 1.44, "F143–C142": 2.4, "Si85–N99": 3.09}, "stiff_vibrations_per_cm": [1505, 3531], "bonded_neighbours_Å": {"Si85": "F143 1.60, F133 1.60, N79 1.71, N94 1.71", "C142": "F146 1.33, F145 1.36, F144 1.36, N99 1.44", "F143": "Si85 1.60"}, "bader_charges_e": {"Si85": 3.18, "N99": -1.48, "C142": 2.23, "F143": -0.86, "sum over the atoms from the gas": -0.62}, "gap_eV": {"r²SCAN+rVV10": 4.54, "HSE06-D3(BJ)": 4.99}, "dipole_e_Å": -1.23}]}, "structures": {"about": "Positions in Å of the reacting groups and the atoms that hold them, with the vacuum along +z. The minima and saddles are r²SCAN+rVV10's. The slab is periodic in its plane, so two bonded atoms may be printed a cell apart."}, "notes_on_the_results": {"doubts": ["The crystal's own narrow channels run straight through the slab, to its held back. Its lowest empty level lies at its back.", "The single point of saddle 1 has a force of 0.09 eV/Å, where the run that made its structure had 0.02."]}, "run_times": ["search for the lowest product with the learned potential PET-MAD and D3(BJ) (146 atoms): 733 s on 16 vCPUs (AMD EPYC).", "search for the step's paths with the learned potential PET-MAD and D3(BJ) (146 atoms): 3,464 s on 16 vCPUs (Intel Xeon).", "starts for a second search with the learned potential PET-MAD and D3(BJ) (146 atoms): 634 s on 8 vCPUs (AMD EPYC).", "searches for saddles and their ends with a learned potential, and not DFT (146 atoms): 89 s on one shared H100.", "single points on a second search's paths with the learned potential PET-MAD and D3(BJ) (146 atoms): 63 s on 4 vCPUs (AMD EPYC).", "first guesses at the step's saddles with the learned potential PET-MAD and D3(BJ) (146 atoms): 701 s on 16 vCPUs (AMD EPYC).", "relaxations with a learned potential, and not DFT (146 atoms): 53 s on one shared H100.", "checks of the proposed structures with the learned potential PET-MAD and D3(BJ) (146 atoms): 25 s on 8 vCPUs (Intel Xeon).", "single points of a molecule or a capped cluster in HSE06-D3(BJ), ωB97M-V, r²SCAN+rVV10, in a triple-zeta basis, in PySCF, 2 runs (5 to 14 atoms): 41 to 72 s each on 8 vCPUs (AMD EPYC).", "CCSD(T) of a molecule or a capped cluster in a triple-zeta basis, with MP2 in a quadruple-zeta one, in PySCF, 2 runs (5 to 14 atoms): 42 to 110 s each on 8 vCPUs (AMD EPYC).", "single points of a molecule or a capped cluster in HSE06-D3(BJ), ωB97M-V, r²SCAN+rVV10, in a triple-zeta basis, in PySCF, 5 runs (19 atoms): 129 to 207 s each on 16 vCPUs (AMD EPYC).", "CCSD(T) of a molecule or a capped cluster in a triple-zeta basis, with MP2 in a quadruple-zeta one, in PySCF, 5 runs (19 atoms): 2,144 to 3,132 s each on 16 vCPUs (AMD EPYC)."]}